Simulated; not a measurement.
{"formula": "NiCuZn2", "space_group": "P4/mmm", "property": "electron–phonon coupling and superconductivity", "method": {"name": "Harmonic phonons and their coupling to the electrons by linear response in r²SCAN, without spin–orbit coupling, and then the isotropic Eliashberg equations, with an assumed μ* of 0.13, the conventional value (arXiv:cond-mat/9604124), which we take at the phonons' root mean square energy", "program": "dft", "known_error": "In our tests on 39 superconductors it gave 0.3 to 5.5 times the measured transition temperature, and typically 1.3 times, on 20 its λ was typically 1.5 times the value inferred from experiment, and a few metals that hardly superconduct, or don't, got transitions of up to 12 K."}, "notes": ["The mesh of phonons stands for a supercell 13 Å wide. The electrons' smearing of 0.4 eV, with which the phonons were calculated, can hide a weak charge-density wave. For the sums over the Fermi surface, the phonons and their coupling were interpolated onto a much denser mesh.", "A transition temperature of zero means that none was found down to 0.1 K."], "caution": "Some of these results are doubtful; see the notes after them.", "structure": {"cell": {"a": 2.671, "c": 6.743}, "sites": [["Ni", "1a", 0, 0, 0], ["Cu", "1b", 0, 0, 0.5], ["Zn", "2h", 0.5, 0.5, 0.2404]], "relaxed_in": "r²SCAN", "starting_structure": "a calculated one from the Materials Project"}, "values": {"electron_phonon_coupling_lambda": 0.21, "lambda_by_the_element_that_moves": {"Ni": 0.05, "Cu": 0.06, "Zn": 0.1}, "three_lowest_branches_share_of_lambda_percent": 44, "most_strongly_coupled_share_of_the_zone_that_gives_half_of_lambda_percent": 38, "superconducting_temperature_K": 0.0, "superconducting_temperature_at_other_mu_star_K": {"0.10": 0, "0.16": 0}, "superconducting_temperature_anisotropic_K": 0.0, "sommerfeld_coefficient_with_phonon_enhancement_mJ_per_K2_per_mol_of_formula_units": 4.6, "states_of_both_spins_at_fermi_level_per_eV_per_atom": 0.4, "plasma_energy_eV": 7.4, "root_mean_square_fermi_speed_1e6_m_per_s": 0.79, "coupling_weighted_logarithmic_mean_phonon_energy_meV": 15, "coupling_weighted_root_mean_square_phonon_energy_meV": 18, "lambda_times_mean_square_phonon_energy_meV2": 72, "phonon_energy_below_which_half_of_lambda_lies_meV": 17, "highest_phonon_energy_meV": 32}, "ground_state": {"method": "r²SCAN", "program": "dft", "energy_above_hull_meV_per_atom": 9, "magnetic_order": "none"}, "notes_on_the_results": {"notes": ["With an eighth of the points on the mesh for the Fermi surface, λ comes out 3% higher. The full mesh's density of states is within 3% of the converged one. The phonons' own mesh wasn't refined. At q = (0, 0, 0.5), q = (0.5, 0, 0) and q = (0.5, 0.5, 0.5) in the reciprocal axes of the cell that is given, where a distortion would double the primitive cell, the phonons are merely interpolated, so an instability there could be missed."]}, "run_times": {"this_property": ["r²SCAN single point (4 atoms, 196 k-points): 6 s on 4 vCPUs (Intel Xeon).", "r²SCAN relaxation (4 atoms, 768 k-points, 4 steps): 18 s on 4 vCPUs (Intel Xeon).", "r²SCAN relaxation (4 atoms, 4,332 k-points, 6 steps): 15 s on 16 vCPUs (Intel Xeon).", "r²SCAN DFPT electron–phonon coupling with its ground state, Boltzmann resistivity and Eliashberg equations (4 atoms, 972 k-points, 36-point q-mesh, 18,432-point fine k- and q-mesh): 45 min on 60 vCPUs (Intel Xeon).", "Together these used 45 vCPU-hours."]}}